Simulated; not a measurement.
{"what": "The passage of one Sn atom through graphene with a divacancy whose 4 rim atoms are replaced by N.", "series": ["Metals through graphene with a divacancy whose 4 rim atoms are replaced by N (the metal changes)", "Sn through openings in graphene (the opening changes)"], "method": "Plane-wave PAW DFT in our DFT code, with a smooth cutoff about 510 eV, Gaussian smearing of 0.05 eV, a dipole correction and a search for lower electronic states at each minimum and top. Structures, and every value that names no other method, are from r²SCAN+rVV10 on a shifted 2×2 k-mesh, at its own lattice constant. The values of HSE06+rVV10, rev-vdW-DF2, RPBE are single points at those structures, and not their own minima or saddles. HSE06's rVV10 has our DFT code's own fitted damping. RPBE has no dispersion. Each value under energies includes the change that r²SCAN+rVV10 gave on a shifted 4×4 k-mesh. The periodic cell is neutral, with one guest, and the sheet free-standing, with no substrate, metal film or field. Energies are static, with no zero-point or thermal terms, and with collinear spin and no spin–orbit coupling.", "search": "The learned potential PET-MAD-S 1.6 proposed the structures: it dropped the atom on up to ten spots of each face (or of one, where they're alike) and put it at 16 random places in the sheet, all within 2.5 Å of the defect's middle, and relaxed 3 ways through, of which 1 had its minima relaxed in DFT. The minima and tops given here were then relaxed in r²SCAN+rVV10, with every atom free and the cell fixed, the tops by a climbing elastic band. The atom was also dropped into the widest channel in r²SCAN+rVV10 itself. The path is the lowest over all those hops, which may be joined through copies by symmetry. Hops that looked far lower than the highest weren't climbed. No path was tried on which the atom stays behind in place of one of the sheet's, so a lower route may exist.", "lab_check": "The barriers are unchecked, as we found no measured one for a metal's passage through a known opening. Against related measurements, mostly on supported sheets or bulk crystals, r²SCAN+rVV10 missed two of our marks. Taking a top under the free atom's energy plus 0.3 eV as passable, it gave 4 of 5 reported outcomes (3 of them inferred with DFT's help), but not the only one that was blocked, Au at bilayer silica. For K on graphene it gave a binding 46% (0.46 eV) stronger, and a height just over 7% lower, than those on graphite, against marks of 25% and 7%. It met our marks on 6 bond lengths in graphene's holes (1.2% off on average; 4 are EXAFS fits of N-doped carbon powders) and on adatoms' sites and magnetism (5 of 6 right, but not Co's site).", "known_errors": "The search can miss a lower path or minimum. A second one, with other random starts and twice the effort, moved 5 of 58 random cases' barriers by over 0.1 eV: one down by 0.4 eV (53%), and four up by 8 to 14%. Another learned potential led DFT to a barrier over 0.1 eV lower in 2 of 27 (by 4 to 5%), and to such a deeper minimum in 1 of 28 (by 7% of its binding). Cells about twice as large moved 10 barriers by 0.05 eV on average (1.5% of their mean, but 45% of the smallest), and their binding energies by up to 7%, though the cases that depend most on the k-mesh weren't among them. In 4 cases VASP, on the same structures, differed by up to 0.02 eV in the barrier (at most 8%) and up to 0.13 eV in the binding energy (29% of that one).", "definitions": "A minimum counts if the guest has pulled none of the sheet's atoms from its place and lies within 3.3 Å of the defect's axis, or else only where no other was found. A landing is the lowest such one that an atom dropped from that side relaxed into, which can lie within the sheet, or at which the proposed paths stopped at over 0.5 Å from the middle on that side, if the way from there has the same top. A barrier is the path's top over that landing, so it leaves out the energy to get away again afterwards. The binding energy is the free atom's and the empty sheet's, less that of the deepest minimum that counts, which needn't lie on the path. A height is over the sheet's middle plane, as that lies about the atom. The solid metal is β-Sn.", "empty_sheet": {"cell": "C66N4", "unstrained_lattice_constant_A": 2.455, "faces_are_alike": true, "widest_straight_channel_radius_to_the_nuclei_A": 1.92, "buckling_A": 0.3, "cell_moment_muB": {"r²SCAN+rVV10": 0.0, "HSE06+rVV10": 0.0, "rev-vdW-DF2": 0.0, "RPBE": 0.0}, "work_function_of_the_upper_face_eV": 4.51, "about": "This is the lowest form that was found from starts near the plain cut. One whose atoms have hopped to other sites could be lower.", "largest_move_as_the_opening_relaxed_A": 0.17}, "free_atom_moment_muB": {"r²SCAN+rVV10": 2.0, "HSE06+rVV10": 2.0, "rev-vdW-DF2": 2.0, "RPBE": 2.0}, "outcome": "In r²SCAN+rVV10 the opening holds the atom 4.9 eV more tightly than the perfect sheet does, so getting away costs more than passing.", "energies": {"barrier_from_above_eV": {"r²SCAN+rVV10": 3.31, "HSE06+rVV10": 3.17, "rev-vdW-DF2": 3.4, "RPBE": 3.59}, "binding_energy_eV": {"r²SCAN+rVV10": 5.36, "HSE06+rVV10": 5.29, "rev-vdW-DF2": 5.22, "RPBE": 4.25}, "top_over_the_free_atom_eV": {"r²SCAN+rVV10": -2.05, "HSE06+rVV10": -2.12, "rev-vdW-DF2": -1.82, "RPBE": -0.66}, "deepest_minimum_over_the_solid_metal_eV": {"r²SCAN+rVV10": -1.97}, "top_over_the_solid_metal_eV": {"r²SCAN+rVV10": 1.34}, "deepest_minimum_over_an_adatom_on_the_perfect_sheet_eV": {"r²SCAN+rVV10": -4.9, "HSE06+rVV10": -4.83, "rev-vdW-DF2": -4.75, "RPBE": -4.28}, "top_over_an_adatom_on_the_perfect_sheet_eV": {"r²SCAN+rVV10": -1.59, "HSE06+rVV10": -1.66, "rev-vdW-DF2": -1.35, "RPBE": -0.69}}, "agreement": {"barrier_from_above": "The 4 functionals span 0.42 eV (13% of r²SCAN+rVV10's value), and agree on the sign.", "binding_energy": "The 4 functionals span 1.11 eV (21% of r²SCAN+rVV10's value), and agree on the sign.", "top_over_the_free_atom": "The 4 functionals span 1.46 eV (71% of r²SCAN+rVV10's value), and agree on the sign."}, "rates": {"about": "log₁₀ of the passages a second of an atom at the upper landing, by Arrhenius's law with an assumed, and not calculated, attempt frequency of 10¹³ per second. It leaves out getting away on the far side, and the atom's leaving by easier ways.", "at_100_C": {"r²SCAN+rVV10": -31.7, "HSE06+rVV10": -29.8, "rev-vdW-DF2": -32.9, "RPBE": -35.5, "spread_in_decades": 5.7}, "at_400_C": {"r²SCAN+rVV10": -11.8, "HSE06+rVV10": -10.7, "rev-vdW-DF2": -12.5, "RPBE": -13.9, "spread_in_decades": 3.1}}, "landing_from_above": {"height_A": 1.26, "nearest_neighbours_A": {"N": [2.25, 2.25, 2.25, 2.25]}, "guest_hirshfeld_moment_muB": 0.0, "guest_bader_charge_e": 1.3, "largest_move_of_a_sheet_atom_A": 0.36, "cell_moment_muB": {"r²SCAN+rVV10": 0.0, "HSE06+rVV10": 0.0, "rev-vdW-DF2": 0.0, "RPBE": 0.0}, "work_function_of_the_upper_face_eV": 4.17}, "top_of_the_path": {"height_A": 0.0, "nearest_neighbours_A": {"N": [1.99, 1.99, 1.99, 1.99]}, "guest_hirshfeld_moment_muB": 0.0, "guest_bader_charge_e": 2.02, "largest_move_of_a_sheet_atom_A": 0.28, "cell_moment_muB": {"r²SCAN+rVV10": 0.0, "HSE06+rVV10": 0.0, "rev-vdW-DF2": 0.0, "RPBE": 0.0}, "work_function_of_the_upper_face_eV": 3.59, "energy_of_bending_the_sheet_alone_eV": 1.58}, "path": {"about": "From above to below, in r²SCAN+rVV10, without the finer mesh. Energies count from the landing from above, and the images' include the smearing's entropy.", "steps": [{"minimum_eV": 0.0, "height_A": 1.26, "nearest_neighbours_A": {"N": [2.25, 2.25, 2.25, 2.25]}}, {"hop": "climbed", "top_eV": 3.34, "images_height_A": [1.26, 1.18, 0.0, -1.19, -1.26], "images_eV": [0.0, 0.18, 3.34, 0.16, 0.0], "images_cell_moment_muB": [0, 0, 0, 0, 0]}, {"minimum_eV": 0.0, "height_A": -1.26, "nearest_neighbours_A": {"N": [2.25, 2.25, 2.25, 2.25]}}], "crosses_this_far_from_the_axis_A": 0.0}, "structures": {"about": "Cartesian positions in Å, from r²SCAN+rVV10, of the guest and of 24 of the sheet's atoms about its way.", "cell": [[14.728, 0.0, 0.0], [-7.364, 12.755, 0.0], [0.0, 0.0, 14.0]], "empty": ["C -1.75 2.47 -0.07", "N -0.57 1.83 -0.15", "C -1.82 3.90 -0.04", "C 1.82 -3.90 0.04", "N 0.57 -1.83 0.15", "C 1.75 -2.47 0.06", "N 1.87 0.43 -0.15", "C 3.02 -0.27 -0.07", "C 0.58 2.49 -0.12", "C 1.87 1.75 -0.12", "C 0.62 3.91 -0.06", "C 2.99 -1.72 0.00", "C 4.29 0.38 -0.04", "C 3.08 2.50 -0.06", "C -4.29 -0.38 0.04", "C -4.30 -1.79 0.05", "C -3.08 -2.50 0.06", "C -3.02 0.27 0.06", "N -1.87 -0.43 0.15", "C -2.99 1.72 0.00", "C -0.62 -3.91 0.06", "C 0.60 -4.62 0.04", "C -1.87 -1.75 0.12", "C -0.58 -2.49 0.12"], "landing_from_above": ["Sn 0.01 0.01 1.39", "C -1.75 2.47 0.14", "N -0.53 1.85 0.21", "C -1.81 3.89 0.03", "C 1.81 -3.89 0.05", "N 0.53 -1.85 0.23", "C 1.75 -2.47 0.16", "N 1.87 0.47 0.21", "C 3.01 -0.28 0.15", "C 0.63 2.54 0.05", "C 1.88 1.82 0.05", "C 0.64 3.93 -0.08", "C 2.98 -1.72 0.17", "C 4.28 0.38 0.04", "C 3.09 2.52 -0.07", "C -4.28 -0.38 0.06", "C -4.31 -1.79 -0.01", "C -3.09 -2.52 -0.04", "C -3.01 0.28 0.17", "N -1.87 -0.46 0.24", "C -2.98 1.72 0.18", "C -0.64 -3.93 -0.04", "C 0.60 -4.63 -0.02", "C -1.88 -1.82 0.09", "C -0.63 -2.54 0.09"], "top_of_the_path": ["Sn 0.00 0.00 0.00", "C -1.77 2.49 -0.13", "N -0.52 1.90 -0.28", "C -1.81 3.90 -0.14", "C 1.81 -3.90 0.14", "N 0.52 -1.90 0.28", "C 1.77 -2.49 0.14", "N 1.90 0.50 -0.28", "C 3.05 -0.29 -0.13", "C 0.68 2.59 -0.36", "C 1.90 1.88 -0.36", "C 0.65 3.98 -0.29", "C 2.98 -1.72 0.00", "C 4.28 0.38 -0.14", "C 3.12 2.55 -0.29", "C -4.28 -0.38 0.14", "C -4.32 -1.81 0.20", "C -3.12 -2.55 0.29", "C -3.05 0.29 0.14", "N -1.90 -0.50 0.28", "C -2.98 1.72 0.00", "C -0.65 -3.98 0.29", "C 0.59 -4.65 0.20", "C -1.90 -1.88 0.36", "C -0.68 -2.59 0.36"]}, "run_times": ["relaxation with r²SCAN+rVV10 in our DFT code (2 atoms): 4 s on 8 vCPUs (AMD EPYC).", "starting structures, relaxed by the learned potential PET-MAD-S 1.6 (70 atoms): 80 s on 4 vCPUs (AMD EPYC).", "r²SCAN+rVV10 relaxations in our DFT code, with searches for lower electronic states, 7 runs (70 to 71 atoms): 123 to 404 s each on 16 vCPUs (AMD EPYC, Intel Xeon).", "a search for resting places and paths, by the learned potential PET-MAD-S 1.6 (71 atoms): 419 s on 8 vCPUs (AMD EPYC).", "r²SCAN+rVV10 climbing elastic band in our DFT code, with a search for lower electronic states at its top (71 atoms): 369 s on 16 vCPUs (AMD EPYC).", "single points in our DFT code, with searches for lower electronic states, by r²SCAN+rVV10, rev-vdW-DF2, RPBE, 4 runs (1 to 71 atoms): 269 to 441 s each on 16 vCPUs (AMD EPYC, Intel Xeon).", "HSE06+rVV10 single point in our DFT code, started from r²SCAN+rVV10's, with searches for lower electronic states, 4 runs (1 to 71 atoms): 29 to 70 s each on one H200.", "single points in our DFT code, with searches for lower electronic states, by r²SCAN+rVV10 (70 atoms): 152 s on 16 vCPUs (AMD EPYC).", "r²SCAN+rVV10 relaxation of the solid metal in our DFT code (2 atoms): 38 s on 8 vCPUs (AMD EPYC)."]}